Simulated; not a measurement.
{"material": "amorphous SiO₂/largely crystalline HfO₂ with an oxide layer of Ho, at 10.9×10¹⁴ cations/cm²", "family": "thinner and thicker dipole layers between amorphous silica and largely crystalline hafnia", "design": {"dopant": "Ho", "codopant": null, "share": 50, "cations": 12}, "added_cations_1e14_per_cm2": {"Ho": 10.88}, "method": "Learned potentials made this structure. NEP89 quenched the two films, and PET-MAD relaxed them, and then, with every mass set to 25 u, melted the middle of the stack at 5000 K, held it at 3200 K for 4.5 ps, cooled it to 1400 K in 9 ps and then to 100 K, and relaxed it. r²SCAN in our DFT code at 500 eV (PAW, Γ point, dipole correction) then relaxed it for up to 12 steps, towards 0.12 eV/Å. Atoms tagged 0 stayed where the potentials put them, and those tagged 2 moved as one body. The undoped stacks' and crystalline oxides' values were calculated beforehand in our DFT code, with the same PAW files. A threshold shift is the vacuum step of a blank, which is the same stack with a layer of HfO₂, less this stack's. The learned potential is poor for open 4f shells, so it melted Y in place of Ho, and only the DFT relaxation tells the two apart. There Ho is trivalent, with its 4f electrons held in the core, so their levels are left out of the gap. The blank's layer has as many cations as this one. What HSE06 adds to the blank is taken from a blank with eight. No cell was tested for whether bonds still join the silica to the hafnia.", "check_against_measurements": "At this dose the method failed its check. With La, Al and Y, mean shifts from the blank were 0.37 V off, where predicting no shift gives 0.29, though the three came out in the measured order. From the stack with no layer, which wasn't the check's zero, they were 0.20 V off. The measured values were interpolated or scaled from other doses, and the other elements and quantities are unchecked at this one. No measured shift was compared for Ho.", "limits": "There is no silicon channel, gate metal or fixed charge, and the layer was put at the interface by hand. The potentials have no explicit long-range electrostatics. PET-MAD's energies favour large dipoles more than r²SCAN's do, so it probably exaggerates differences between layers. The slab's free faces can set its gap. The melt's height is fixed by an assumed volume for each oxide, which the added thickness mostly repeats.", "note": "This is one small glass. Its step scatters from glass to glass by 0.6 to 1.2 V, depending on the layer, so only the mean of many is a prediction. A state's shares are as our DFT code divides it among the atoms, and another division would give other shares.", "caution": "Some of these results are doubtful; see the notes after them.", "zero_of_the_shifts": "The blank only adds HfO₂ to HfO₂, which should shift nothing, yet its vacuum step lies 0.41 ± 0.05 V from that of the stack with no layer, for an unknown cause. So the zero of these shifts is unsure by about that much, and those from the blank were mostly more negative than the measured ones.", "threshold_shift_of_all_cells_V": {"mean": -0.715, "standard_error": 0.075, "cells": 128, "mean_from_the_stack_with_no_layer": -0.305}, "r2SCAN": {"vacuum_step_hafnia_less_silica_eV": -1.77, "slab_gap_eV": 3.738, "highest_filled_state_shares": {"O": 0.95, "Si": 0.03, "Hf": 0.0, "Ho": 0.02}, "lowest_empty_state_shares": {"O": 0.42, "Si": 0.0, "Hf": 0.56, "Ho": 0.02}, "threshold_shift_V": 0.206, "largest_force_left_eV_per_angstrom": 0.09, "dopants": {"Ho": {"effective_coordination_number": 5.36, "oxygen_bond_angstrom": 2.241, "share_of_its_oxygens_on_Si": 0.48, "share_of_its_oxygens_on_Hf": 0.48}}, "Si_O_Si_bridges": 40, "oxygens_on_one_Si": 16, "O_O_bonds": 0}, "structure_from_the_learned_potentials": {"cell_angstrom": [10.5, 10.5, 31.0], "elements": "O O O O O O Si O O O O O Si Si O O Si O O Si O O Si Si O O O Si O Si Si O O O O O Si O O O Si O O Si Si Si O Si Si Si Si Si O O Si Si O O O O O Si O O Si O O O O O O O Hf O Hf Hf O Hf Hf Hf O Hf O O O O O O O Hf Hf O Hf Hf O O O O Hf O O O Hf O O O O Hf O O O O O Hf O O O Hf Hf Hf O Hf O O O Hf Hf O O O O O O O O O O Hf Hf O O O Hf O O Ho Ho O O Ho Ho O O O O O Ho Ho O O Ho O Ho Ho O O Ho O O O O Ho O Ho", "tags": "110111010000111101000011111101010110011010100010111110011111100110000001211121212222122121212111212211212112111221112111122221221122122221211122111111111111111111111111111111", "positions_angstrom": [[6.334, 4.09, 12.373], [1.919, 9.886, 13.315], [5.738, 10.232, 6.481], [3.304, 3.283, 14.354], [1.854, 1.987, 12.56], [2.903, 0.038, 10.889], [6.43, 6.566, 7.709], [2.483, 4.677, 12.098], [1.25, 0.537, 7.594], [0.655, 1.933, 5.474], [3.642, 8.702, 6.919], [6.142, 5.999, 9.231], [5.371, 0.177, 13.792], [5.205, 6.936, 10.184], [10.08, 1.305, 9.281], [5.528, 9.114, 13.689], [0.728, 7.141, 8.11], [4.851, 1.768, 10.458], [9.621, 7.134, 5.563], [8.644, 1.46, 8.448], [10.139, 5.967, 7.867], [3.02, 0.403, 5.801], [5.841, 5.533, 12.735], [9.198, 10.126, 12.085], [8.174, 8.854, 12.582], [7.584, 1.301, 16.249], [8.804, 7.249, 10.644], [2.204, 3.446, 13.228], [0.461, 9.756, 5.368], [7.546, 7.722, 11.553], [0.999, 1.764, 8.631], [4.838, 6.203, 11.581], [2.16, 6.698, 7.458], [0.874, 7.351, 9.712], [6.619, 1.291, 13.594], [4.944, 6.432, 6.995], [1.363, 0.512, 5.977], [7.735, 2.484, 9.282], [10.355, 9.199, 11.341], [7.773, 0.113, 8.222], [3.616, 1.073, 9.766], [8.379, 9.39, 6.052], [5.256, 0.664, 15.398], [7.14, 9.61, 7.109], [4.124, 10.233, 6.858], [3.674, 7.267, 7.63], [4.087, 0.769, 13.078], [10.28, 2.947, 6.458], [1.485, 5.71, 12.898], [10.378, 7.624, 10.931], [0.634, 10.044, 14.341], [6.523, 1.802, 15.186], [0.913, 4.43, 13.817], [0.056, 8.493, 7.515], [9.87, 8.713, 6.062], [2.641, 0.552, 12.392], [8.298, 0.671, 11.378], [2.204, 6.761, 13.917], [5.195, 5.896, 14.205], [6.077, 3.25, 15.661], [1.072, 0.434, 15.604], [9.252, 5.818, 6.511], [8.962, 2.128, 6.996], [6.24, 8.126, 10.708], [9.589, 5.03, 17.093], [9.746, 4.379, 5.867], [3.961, 7.389, 9.225], [6.796, 8.162, 7.772], [7.65, 5.815, 6.917], [4.055, 0.388, 8.352], [0.745, 3.134, 7.774], [2.312, 2.037, 9.508], [5.182, 6.667, 24.102], [8.722, 4.219, 21.783], [5.145, 0.498, 20.146], [8.745, 5.677, 20.328], [5.182, 2.783, 25.575], [6.867, 8.309, 21.431], [3.432, 4.079, 25.205], [1.711, 0.421, 20.288], [1.682, 2.783, 25.577], [6.933, 9.33, 25.202], [10.432, 0.3, 23.816], [6.932, 2.829, 23.62], [5.147, 0.892, 18.1], [5.184, 8.035, 25.573], [5.182, 10.475, 25.627], [8.873, 5.965, 18.226], [3.43, 2.828, 23.62], [1.613, 5.691, 20.462], [3.432, 9.329, 25.202], [0.017, 1.788, 19.951], [6.93, 4.079, 25.205], [10.415, 3.056, 21.554], [8.726, 0.011, 18.162], [1.764, 6.957, 22.012], [3.432, 0.301, 23.813], [8.66, 9.429, 21.604], [8.68, 6.665, 24.103], [10.436, 8.079, 23.616], [6.866, 9.754, 19.836], [8.688, 1.675, 21.903], [10.432, 9.327, 25.204], [1.638, 1.679, 21.97], [3.433, 5.552, 23.816], [1.754, 9.447, 21.716], [7.152, 4.335, 19.829], [1.682, 6.665, 24.1], [8.982, 3.566, 17.223], [1.658, 4.244, 21.907], [7.01, 1.775, 19.86], [8.682, 8.034, 25.574], [8.682, 10.476, 25.632], [6.966, 3.062, 21.484], [3.387, 9.595, 19.659], [7.046, 6.947, 19.892], [10.433, 2.827, 23.623], [8.696, 0.369, 20.158], [10.444, 8.38, 21.52], [3.385, 3.094, 21.533], [0.03, 9.725, 19.88], [5.183, 1.416, 24.102], [3.433, 8.078, 23.618], [1.682, 5.225, 25.628], [5.182, 5.225, 25.629], [3.384, 8.195, 17.93], [1.682, 1.415, 24.104], [8.683, 2.784, 25.577], [5.137, 4.128, 21.539], [0.047, 4.415, 19.923], [8.678, 5.225, 25.631], [6.931, 5.551, 23.815], [1.325, 8.095, 17.618], [6.936, 8.08, 23.617], [1.682, 8.033, 25.572], [6.934, 0.303, 23.815], [1.683, 10.474, 25.63], [3.47, 8.295, 21.461], [10.431, 4.079, 25.207], [3.48, 9.256, 16.218], [5.147, 6.957, 21.853], [8.63, 6.947, 21.961], [8.684, 1.416, 24.106], [10.43, 5.551, 23.817], [5.691, 4.996, 17.709], [8.548, 7.603, 14.507], [4.035, 7.803, 14.593], [5.118, 9.479, 21.605], [7.206, 6.592, 12.713], [5.105, 5.555, 19.962], [6.986, 3.051, 17.882], [3.376, 1.686, 20.103], [3.228, 6.973, 19.796], [0.054, 8.607, 14.98], [3.062, 3.08, 17.08], [9.886, 0.128, 13.478], [6.797, 2.292, 11.13], [3.278, 1.005, 16.564], [10.473, 6.934, 20.156], [2.995, 4.32, 19.753], [6.727, 10.032, 17.381], [5.379, 8.184, 18.004], [4.255, 4.505, 15.926], [6.931, 6.77, 17.609], [1.69, 0.811, 18.175], [0.718, 4.979, 17.251], [1.403, 3.138, 18.369], [7.477, 8.292, 16.119], [9.383, 5.969, 15.732], [0.346, 6.603, 12.142], [3.374, 6.584, 16.486], [0.163, 9.929, 17.449], [5.262, 1.661, 21.898], [1.166, 6.728, 15.968]]}, "structure_after_r2SCAN": {"cell_angstrom": [10.5, 10.5, 31.0], "elements": "O O O O O O Si O O O O O Si Si O O Si O O Si O O Si Si O O O Si O Si Si O O O O O Si O O O Si O O Si Si Si O Si Si Si Si Si O O Si Si O O O O O Si O O Si O O O O O O O Hf O Hf Hf O Hf Hf Hf O Hf O O O O O O O Hf Hf O Hf Hf O O O O Hf O O O Hf O O O O Hf O O O O O Hf O O O Hf Hf Hf O Hf O O O Hf Hf O O O O O O O O O O Hf Hf O O O Hf O O Ho Ho O O Ho Ho O O O O O Ho Ho O O Ho O Ho Ho O O Ho O O O O Ho O Ho", "tags": "110111010000111101000011111101010110011010100010111110011111100110000001211121212222122121212111212211212112111221112111122221221122122221211122111111111111111111111111111111", "positions_angstrom": [[6.462, 3.99, 12.3], [1.698, 9.787, 13.089], [5.738, 10.232, 6.481], [3.344, 3.581, 13.782], [1.696, 1.968, 12.426], [2.913, 0.012, 10.888], [6.43, 6.566, 7.709], [2.074, 4.676, 11.65], [1.25, 0.537, 7.594], [0.655, 1.933, 5.474], [3.642, 8.702, 6.919], [6.142, 5.999, 9.231], [5.14, -0.101, 13.546], [5.165, 6.886, 10.18], [10.08, 1.308, 9.275], [5.124, 8.886, 13.151], [0.728, 7.141, 8.11], [4.823, 1.724, 10.509], [9.621, 7.134, 5.563], [8.644, 1.46, 8.448], [10.139, 5.967, 7.867], [3.02, 0.403, 5.801], [5.938, 5.418, 12.645], [9.104, 10.1, 12.075], [8.07, 8.819, 12.497], [7.611, 0.872, 15.991], [8.696, 7.366, 10.418], [2.065, 3.501, 12.874], [0.461, 9.756, 5.368], [7.474, 7.729, 11.421], [0.999, 1.764, 8.631], [4.842, 6.086, 11.568], [2.16, 6.698, 7.458], [0.851, 7.36, 9.716], [6.414, 0.971, 13.328], [4.944, 6.432, 6.995], [1.363, 0.512, 5.977], [7.731, 2.496, 9.257], [10.255, 9.241, 11.262], [7.773, 0.113, 8.222], [3.605, 1.047, 9.769], [8.379, 9.39, 6.052], [5.345, 0.064, 15.208], [7.14, 9.61, 7.109], [4.124, 10.233, 6.858], [3.674, 7.267, 7.63], [3.774, 0.721, 13.326], [10.28, 2.947, 6.458], [1.28, 5.716, 12.625], [10.247, 7.686, 10.824], [0.549, 9.841, 14.24], [6.498, 1.312, 14.963], [0.834, 4.455, 13.635], [0.056, 8.493, 7.515], [9.87, 8.713, 6.062], [2.478, 0.519, 12.352], [8.307, 0.708, 11.358], [2.141, 6.69, 13.602], [5.396, 5.721, 14.161], [5.92, 2.702, 15.47], [1.087, 0.162, 15.5], [9.252, 5.818, 6.511], [8.962, 2.128, 6.996], [6.127, 8.131, 10.663], [9.541, 4.648, 16.738], [9.746, 4.379, 5.867], [3.961, 7.389, 9.225], [6.796, 8.162, 7.772], [7.65, 5.815, 6.917], [4.055, 0.388, 8.352], [0.745, 3.134, 7.774], [2.313, 2.022, 9.509], [5.225, 6.212, 23.775], [8.756, 3.768, 21.455], [5.198, 0.024, 19.863], [8.764, 5.222, 19.987], [5.224, 2.328, 25.248], [6.909, 7.837, 21.096], [3.474, 3.624, 24.878], [1.762, -0.039, 20.004], [1.725, 2.329, 25.25], [6.976, 8.875, 24.876], [10.475, -0.155, 23.49], [6.974, 2.374, 23.294], [5.174, 0.446, 17.823], [5.227, 7.58, 25.246], [5.224, 10.02, 25.3], [8.896, 5.582, 17.918], [3.472, 2.373, 23.293], [1.637, 5.22, 20.129], [3.474, 8.875, 24.876], [0.048, 1.326, 19.621], [6.972, 3.624, 24.878], [10.437, 2.601, 21.218], [8.787, -0.492, 17.857], [1.812, 6.487, 21.681], [3.474, -0.154, 23.486], [8.699, 8.968, 21.277], [8.722, 6.21, 23.776], [10.478, 7.625, 23.289], [6.899, 9.281, 19.514], [8.732, 1.219, 21.577], [10.475, 8.872, 24.877], [1.664, 1.236, 21.649], [3.476, 5.097, 23.489], [1.803, 8.98, 21.424], [7.171, 3.876, 19.512], [1.724, 6.21, 23.774], [8.771, 3.265, 16.791], [1.688, 3.799, 21.583], [7.056, 1.308, 19.537], [8.725, 7.579, 25.247], [8.724, 10.021, 25.305], [7.004, 2.599, 21.157], [3.426, 9.102, 19.361], [7.054, 6.486, 19.537], [10.475, 2.372, 23.296], [8.74, -0.096, 19.836], [10.486, 7.919, 21.2], [3.406, 2.643, 21.206], [0.085, 9.264, 19.586], [5.226, 0.961, 23.775], [3.476, 7.624, 23.291], [1.724, 4.77, 25.301], [5.224, 4.77, 25.302], [3.402, 7.686, 17.643], [1.724, 0.96, 23.778], [8.726, 2.33, 25.251], [5.154, 3.658, 21.179], [0.068, 3.948, 19.577], [8.721, 4.77, 25.304], [6.973, 5.096, 23.488], [1.342, 7.59, 17.378], [6.978, 7.625, 23.29], [1.724, 7.579, 25.245], [6.977, -0.152, 23.488], [1.725, 10.02, 25.303], [3.509, 7.817, 21.145], [10.473, 3.624, 24.88], [3.42, 8.808, 15.961], [5.196, 6.485, 21.526], [8.646, 6.489, 21.625], [8.726, 0.962, 23.779], [10.472, 5.097, 23.49], [5.673, 4.563, 17.437], [8.643, 7.331, 14.247], [4.027, 7.452, 14.33], [5.157, 9.007, 21.306], [7.254, 6.504, 12.509], [5.169, 5.111, 19.638], [6.912, 2.617, 17.59], [3.446, 1.196, 19.836], [3.283, 6.466, 19.483], [0.049, 8.368, 14.864], [3.017, 2.621, 16.619], [9.731, -0.024, 13.53], [6.788, 2.232, 11.077], [3.362, 0.515, 16.383], [10.507, 6.466, 19.856], [2.97, 3.803, 19.382], [6.786, 9.58, 17.107], [5.403, 7.71, 17.657], [4.251, 4.114, 15.636], [6.936, 6.306, 17.216], [1.777, 0.359, 17.939], [0.664, 4.486, 16.88], [1.433, 2.693, 18.011], [7.438, 7.906, 15.793], [9.374, 5.675, 15.443], [0.045, 6.653, 12.095], [3.331, 6.128, 16.185], [0.249, 9.453, 17.213], [5.34, 1.196, 21.591], [1.173, 6.301, 15.672]]}, "notes_on_the_results": {"known_limit": "Where our DFT code holds a lanthanide's 4f shell in the core, it uses pslibrary's PAW files with an added f projector. That projector was set by agreement with VASP, so a repeat in VASP isn't wholly independent. "}, "run_times": ["melt and quench of 2 cells with the learned potential PET-MAD, 64 runs (174 atoms): 2,765 to 5,926 s each on 4 vCPUs (AMD EPYC, Intel Xeon).", "r²SCAN relaxation in our DFT code, 128 runs (174 atoms): 174 to 1,104 s each on 16 vCPUs (AMD EPYC, Intel Xeon).", "HSE06 single point in our DFT code, 4 runs (174 atoms): 585 to 1,023 s each on 16 vCPUs (AMD EPYC, Intel Xeon)."]}